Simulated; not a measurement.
{"material": "amorphous Ti₀.₆Ga₀.₄O₁.₈ on 4H-SiC", "family": "amorphous insulators on GaN and silicon carbide", "design": {"channel": "4H-SiC", "host": "Ti", "guest": "Ga", "share": 0.4, "nitrogen": 0}, "what": "one periodic stack of amorphous Ti₀.₆Ga₀.₄O₁.₈ and 4H-SiC(0001), with two interfaces", "formula": "Ga14Ti21C120H24O75Si120", "method": "Quenched from the melt with the learned potential PET-MAD, and partly relaxed in r²SCAN with the channel's inner planes held. The barriers use this stack's line-up, HSE06 edges for the channel, and dielectric-dependent PBE0 edges for the vibrating glass. The channel is two mirrored halves, whose backs are capped with hydrogen and face each other across a gap.", "check_against_measurements": {"summary": "Barriers for holes were compared with 18 photoemission values from three groups, mostly of simple oxides on GaN. A change of insulator within one group's values was 0.63 eV off, against 1.03 eV for predicting no change, but among the metal oxides alone it was hardly better than predicting no change. Barriers for electrons failed the same check (1.6 eV off, no better than no change), and oxynitrides, the interface's own dipole and the other properties are unchecked.", "properties": {"barrier for holes": {"bar": "missed, with an error in a change of 0.63 eV, where 0.5 was allowed and predicting no change gives 1.03", "least_change_taken_as_resolved": "0.65 eV"}}, "failed": {"barrier for electrons": "an error in a change of 1.63 eV, against a bar of 0.50 and 1.60 for predicting no change"}}, "known_limit": "Against 12 measured cases on GaN and SiC, ten of this method's conduction edges were within about 0.8 eV, as often high as low. MgO's was about 3 eV too low, and that of an oxide of Al and Ti 1.5 eV too high. So a change in the barrier for electrons between insulators was no better than predicting none.", "caveats": ["By our own rule, a cell is partly crystallised if its cations' strongest Bragg peak is over half a perfect crystal's. Glassy ones have 0.15 to 0.4 of it, and some lie between.", "The hybrid's gaps of these glasses can miss those of real films by about 2 eV either way. Silica's is 9.9 eV against a measured 8.9 (Afanas'ev and Stesmans, 2000), and MgO's barriers on GaN are 2.3 eV for holes and 0.1 for electrons, against a measured 1.2 and 2.8 (Supardan and colleagues, 2019)."], "quench_ps": 14.1, "partly_crystallised": false, "strongest_bragg_peak_of_the_cations": 0.298, "barriers_ev": {"electrons": -0.191, "holes": 2.211}, "r2scan_gap_at_one_k_point_ev": 1.85, "largest_force_left_ev_angstrom": 0.034, "structure_from_learned_potential": {"lattice_angstrom": [[9.228, 5.328, 0.0], [-9.228, 5.328, 0.0], [0.0, 0.0, 44.542]], "sites_fractional": [["Si", 0.0019, 0.5032, 0.6134], ["Si", 0.1609, 0.8298, 0.6167], ["Si", 0.9963, 0.0007, 0.6149], ["Si", 0.1657, 0.3363, 0.6155], ["Si", 0.3318, 0.6673, 0.6158], ["Si", 0.334, 0.1704, 0.6161], ["Si", 0.4976, 0.503, 0.6154], ["Si", 0.6665, 0.8358, 0.6154], ["Si", 0.497, 0.9992, 0.6148], ["Si", 0.6624, 0.3346, 0.6165], ["Si", 0.8282, 0.6666, 0.616], ["Si", 0.8318, 0.1682, 0.6148], ["C", 0.1676, 0.6694, 0.6004], ["C", 0.3291, 0.0001, 0.6023], ["C", 0.1654, 0.1679, 0.6023], ["C", 0.3316, 0.5007, 0.6011], ["C", 0.4991, 0.8334, 0.6013], ["C", 0.4987, 0.3365, 0.6012], ["C", 0.6639, 0.6681, 0.6012], ["C", 0.8311, 0.0018, 0.6007], ["C", 0.6645, 0.1685, 0.6018], ["C", 0.8311, 0.5008, 0.6019], ["C", 0.9961, 0.8332, 0.6019], ["C", 0.9987, 0.3337, 0.6007], ["Si", 0.1673, 0.6676, 0.5586], ["Si", 0.3322, 0.9998, 0.5593], ["Si", 0.1666, 0.1669, 0.5592], ["Si", 0.333, 0.5, 0.5588], ["Si", 0.4998, 0.8331, 0.5589], ["Si", 0.4998, 0.334, 0.559], ["Si", 0.6661, 0.6669, 0.5589], ["Si", 0.8327, 0.0001, 0.5586], ["Si", 0.6663, 0.1672, 0.5591], ["Si", 0.8325, 0.5001, 0.5591], ["Si", 0.9992, 0.833, 0.5592], ["Si", 0.9999, 0.3332, 0.5586], ["C", 0.1667, 0.5, 0.5447], ["C", 0.3333, 0.8333, 0.5447], ["C", 0.1667, 1.0, 0.5447], ["C", 0.3333, 0.3333, 0.5447], ["C", 0.5, 0.6667, 0.5447], ["C", 0.5, 0.1667, 0.5447], ["C", 0.6667, 0.5, 0.5447], ["C", 0.8333, 0.8333, 0.5447], ["C", 0.6667, 1.0, 0.5447], ["C", 0.8333, 0.3333, 0.5447], ["C", 0.0, 0.6667, 0.5447], ["C", 0.0, 0.1667, 0.5447], ["Si", 0.1667, 0.5, 0.5022], ["Si", 0.3333, 0.8333, 0.5022], ["Si", 0.1667, 1.0, 0.5022], ["Si", 0.3333, 0.3333, 0.5022], ["Si", 0.5, 0.6667, 0.5022], ["Si", 0.5, 0.1667, 0.5022], ["Si", 0.6667, 0.5, 0.5022], ["Si", 0.8333, 0.8333, 0.5022], ["Si", 0.6667, 1.0, 0.5022], ["Si", 0.8333, 0.3333, 0.5022], ["Si", 0.0, 0.6667, 0.5022], ["Si", 0.0, 0.1667, 0.5022], ["C", 0.1667, 0.6667, 0.488], ["C", 0.3333, 0.0, 0.488], ["C", 0.1667, 0.1667, 0.488], ["C", 0.3333, 0.5, 0.488], ["C", 0.5, 0.8333, 0.488], ["C", 0.5, 0.3333, 0.488], ["C", 0.6667, 0.6667, 0.488], ["C", 0.8333, 0.0, 0.488], ["C", 0.6667, 0.1667, 0.488], ["C", 0.8333, 0.5, 0.488], ["C", 0.0, 0.8333, 0.488], ["C", 0.0, 0.3333, 0.488], ["Si", 0.1667, 0.6667, 0.4456], ["Si", 0.3333, 0.0, 0.4456], ["Si", 0.1667, 0.1667, 0.4456], ["Si", 0.3333, 0.5, 0.4456], ["Si", 0.5, 0.8333, 0.4456], ["Si", 0.5, 0.3333, 0.4456], ["Si", 0.6667, 0.6667, 0.4456], ["Si", 0.8333, 0.0, 0.4456], ["Si", 0.6667, 0.1667, 0.4456], ["Si", 0.8333, 0.5, 0.4456], ["Si", 0.0, 0.8333, 0.4456], ["Si", 0.0, 0.3333, 0.4456], ["C", 1.0, 0.5, 0.4317], ["C", 0.1667, 0.8333, 0.4317], ["C", 0.0, 0.0, 0.4317], ["C", 0.1667, 0.3333, 0.4317], ["C", 0.3333, 0.6667, 0.4317], ["C", 0.3333, 0.1667, 0.4317], ["C", 0.5, 0.5, 0.4317], ["C", 0.6667, 0.8333, 0.4317], ["C", 0.5, 1.0, 0.4317], ["C", 0.6667, 0.3333, 0.4317], ["C", 0.8333, 0.6667, 0.4317], ["C", 0.8333, 0.1667, 0.4317], ["Si", 1.0, 0.5, 0.3891], ["Si", 0.1667, 0.8333, 0.3891], ["Si", 0.0, 0.0, 0.3891], ["Si", 0.1667, 0.3333, 0.3891], ["Si", 0.3333, 0.6667, 0.3891], ["Si", 0.3333, 0.1667, 0.3891], ["Si", 0.5, 0.5, 0.3891], ["Si", 0.6667, 0.8333, 0.3891], ["Si", 0.5, 1.0, 0.3891], ["Si", 0.6667, 0.3333, 0.3891], ["Si", 0.8333, 0.6667, 0.3891], ["Si", 0.8333, 0.1667, 0.3891], ["C", 0.1667, 0.6667, 0.375], ["C", 0.3333, 0.0, 0.375], ["C", 0.1667, 0.1667, 0.375], ["C", 0.3333, 0.5, 0.375], ["C", 0.5, 0.8333, 0.375], ["C", 0.5, 0.3333, 0.375], ["C", 0.6667, 0.6667, 0.375], ["C", 0.8333, 0.0, 0.375], ["C", 0.6667, 0.1667, 0.375], ["C", 0.8333, 0.5, 0.375], ["C", 0.0, 0.8333, 0.375], ["C", 0.0, 0.3333, 0.375], ["H", 0.1667, 0.6667, 0.351], ["H", 0.3333, 0.0, 0.351], ["H", 0.1667, 0.1667, 0.351], ["H", 0.3333, 0.5, 0.351], ["H", 0.5, 0.8333, 0.351], ["H", 0.5, 0.3333, 0.351], ["H", 0.6667, 0.6667, 0.351], ["H", 0.8333, 0.0, 0.351], ["H", 0.6667, 0.1667, 0.351], ["H", 0.8333, 0.5, 0.351], ["H", 0.0, 0.8333, 0.351], ["H", 0.0, 0.3333, 0.351], ["Si", 0.0018, 0.5051, 0.0008], ["Si", 0.1667, 0.8366, 0.9996], ["Si", 0.9992, 0.0056, 0.0003], ["Si", 0.1658, 0.3382, 0.0], ["Si", 0.3322, 0.6692, 0.002], ["Si", 0.3405, 0.1731, 0.9973], ["Si", 0.5025, 0.5057, 0.9983], ["Si", 0.665, 0.8421, 0.0012], ["Si", 0.5021, 0.0061, 0.0006], ["Si", 0.6678, 0.3406, 0.9999], ["Si", 0.8394, 0.6794, 0.9986], ["Si", 0.8337, 0.1738, 0.0012], ["C", 0.1662, 0.6704, 0.015], ["C", 0.3341, 0.0043, 0.0133], ["C", 0.1699, 0.1714, 0.0123], ["C", 0.3348, 0.502, 0.014], ["C", 0.4983, 0.8374, 0.0149], ["C", 0.502, 0.3395, 0.0136], ["C", 0.669, 0.6735, 0.0128], ["C", 0.8338, 0.0064, 0.0151], ["C", 0.6678, 0.1736, 0.0148], ["C", 0.8352, 0.5084, 0.0131], ["C", 0.0024, 0.8408, 0.0144], ["C", 0.0007, 0.3381, 0.015], ["Si", 0.1664, 0.6673, 0.0568], ["Si", 0.3333, 0.0009, 0.0559], ["Si", 0.1676, 0.1674, 0.0557], ["Si", 0.3337, 0.4997, 0.0564], ["Si", 0.4997, 0.8341, 0.0569], ["Si", 0.5001, 0.3342, 0.056], ["Si", 0.6672, 0.6675, 0.0559], ["Si", 0.8336, 0.001, 0.0569], ["Si", 0.6668, 0.168, 0.0567], ["Si", 0.8335, 0.5017, 0.056], ["Si", 0.0003, 0.8345, 0.0564], ["Si", 0.0002, 0.3341, 0.0569], ["C", 0.1667, 0.5, 0.0705], ["C", 0.3333, 0.8333, 0.0705], ["C", 0.1667, 1.0, 0.0705], ["C", 0.3333, 0.3333, 0.0705], ["C", 0.5, 0.6667, 0.0705], ["C", 0.5, 0.1667, 0.0705], ["C", 0.6667, 0.5, 0.0705], ["C", 0.8333, 0.8333, 0.0705], ["C", 0.6667, 1.0, 0.0705], ["C", 0.8333, 0.3333, 0.0705], ["C", 0.0, 0.6667, 0.0705], ["C", 0.0, 0.1667, 0.0705], ["Si", 0.1667, 0.5, 0.1131], ["Si", 0.3333, 0.8333, 0.1131], ["Si", 0.1667, 1.0, 0.1131], ["Si", 0.3333, 0.3333, 0.1131], ["Si", 0.5, 0.6667, 0.1131], ["Si", 0.5, 0.1667, 0.1131], ["Si", 0.6667, 0.5, 0.1131], ["Si", 0.8333, 0.8333, 0.1131], ["Si", 0.6667, 1.0, 0.1131], ["Si", 0.8333, 0.3333, 0.1131], ["Si", 0.0, 0.6667, 0.1131], ["Si", 0.0, 0.1667, 0.1131], ["C", 0.1667, 0.6667, 0.1272], ["C", 0.3333, 0.0, 0.1272], ["C", 0.1667, 0.1667, 0.1272], ["C", 0.3333, 0.5, 0.1272], ["C", 0.5, 0.8333, 0.1272], ["C", 0.5, 0.3333, 0.1272], ["C", 0.6667, 0.6667, 0.1272], ["C", 0.8333, 0.0, 0.1272], ["C", 0.6667, 0.1667, 0.1272], ["C", 0.8333, 0.5, 0.1272], ["C", 0.0, 0.8333, 0.1272], ["C", 0.0, 0.3333, 0.1272], ["Si", 0.1667, 0.6667, 0.1696], ["Si", 0.3333, 0.0, 0.1696], ["Si", 0.1667, 0.1667, 0.1696], ["Si", 0.3333, 0.5, 0.1696], ["Si", 0.5, 0.8333, 0.1696], ["Si", 0.5, 0.3333, 0.1696], ["Si", 0.6667, 0.6667, 0.1696], ["Si", 0.8333, 0.0, 0.1696], ["Si", 0.6667, 0.1667, 0.1696], ["Si", 0.8333, 0.5, 0.1696], ["Si", 0.0, 0.8333, 0.1696], ["Si", 0.0, 0.3333, 0.1696], ["C", 1.0, 0.5, 0.1836], ["C", 0.1667, 0.8333, 0.1836], ["C", 0.0, 0.0, 0.1836], ["C", 0.1667, 0.3333, 0.1836], ["C", 0.3333, 0.6667, 0.1836], ["C", 0.3333, 0.1667, 0.1836], ["C", 0.5, 0.5, 0.1836], ["C", 0.6667, 0.8333, 0.1836], ["C", 0.5, 1.0, 0.1836], ["C", 0.6667, 0.3333, 0.1836], ["C", 0.8333, 0.6667, 0.1836], ["C", 0.8333, 0.1667, 0.1836], ["Si", 1.0, 0.5, 0.2261], ["Si", 0.1667, 0.8333, 0.2261], ["Si", 0.0, 0.0, 0.2261], ["Si", 0.1667, 0.3333, 0.2261], ["Si", 0.3333, 0.6667, 0.2261], ["Si", 0.3333, 0.1667, 0.2261], ["Si", 0.5, 0.5, 0.2261], ["Si", 0.6667, 0.8333, 0.2261], ["Si", 0.5, 1.0, 0.2261], ["Si", 0.6667, 0.3333, 0.2261], ["Si", 0.8333, 0.6667, 0.2261], ["Si", 0.8333, 0.1667, 0.2261], ["C", 0.1667, 0.6667, 0.2403], ["C", 0.3333, 0.0, 0.2403], ["C", 0.1667, 0.1667, 0.2403], ["C", 0.3333, 0.5, 0.2403], ["C", 0.5, 0.8333, 0.2403], ["C", 0.5, 0.3333, 0.2403], ["C", 0.6667, 0.6667, 0.2403], ["C", 0.8333, 0.0, 0.2403], ["C", 0.6667, 0.1667, 0.2403], ["C", 0.8333, 0.5, 0.2403], ["C", 0.0, 0.8333, 0.2403], ["C", 0.0, 0.3333, 0.2403], ["H", 0.1667, 0.6667, 0.2643], ["H", 0.3333, 0.0, 0.2643], ["H", 0.1667, 0.1667, 0.2643], ["H", 0.3333, 0.5, 0.2643], ["H", 0.5, 0.8333, 0.2643], ["H", 0.5, 0.3333, 0.2643], ["H", 0.6667, 0.6667, 0.2643], ["H", 0.8333, 0.0, 0.2643], ["H", 0.6667, 0.1667, 0.2643], ["H", 0.8333, 0.5, 0.2643], ["H", 0.0, 0.8333, 0.2643], ["H", 0.0, 0.3333, 0.2643], ["O", 0.3853, 0.8559, 0.7534], ["Ti", 0.0207, 0.7124, 0.9314], ["O", 0.8424, 0.1694, 0.652], ["Ti", 0.9738, 0.8686, 0.729], ["O", 0.1083, 0.028, 0.7111], ["Ga", 0.0689, 0.6575, 0.6801], ["O", 0.146, 0.3398, 0.9631], ["O", 0.1593, 0.243, 0.7519], ["O", 0.5013, 0.8907, 0.912], ["O", 0.3707, 0.6592, 0.8231], ["O", 0.8263, 0.0466, 0.8028], ["O", 0.4718, 0.1287, 0.701], ["Ti", 0.1976, 0.65, 0.8408], ["O", 0.2831, 0.2031, 0.864], ["O", 0.3487, 0.1885, 0.6528], ["O", 0.0975, 0.2617, 0.8075], ["Ti", 0.99, 0.7493, 0.7947], ["Ti", 0.4396, 0.9466, 0.6894], ["O", 0.382, 0.5751, 0.7558], ["O", 0.5762, 0.9221, 0.7063], ["O", 0.3198, 0.653, 0.9658], ["O", 0.1739, 0.4482, 0.8587], ["O", 0.9793, 0.0081, 0.9633], ["O", 0.0164, 0.7369, 0.7129], ["O", 0.9901, 0.5225, 0.8568], ["O", 0.3643, 0.3292, 0.706], ["O", 0.8228, 0.0195, 0.9203], ["O", 0.6235, 0.6714, 0.8115], ["Ga", 0.5083, 0.2225, 0.933], ["O", 0.3349, 0.5225, 0.9166], ["O", 0.4958, 0.5139, 0.6531], ["O", 0.8094, 0.8332, 0.7017], ["O", 0.9316, 0.852, 0.8147], ["O", 0.6887, 0.7061, 0.9164], ["Ga", 0.8062, 0.8468, 0.9424], ["O", 0.1061, 0.8702, 0.7627], ["O", 0.1524, 0.8218, 0.9636], ["O", 0.5088, 0.5115, 0.9617], ["Ti", 0.6744, 0.6539, 0.6806], ["O", 0.1147, 0.6081, 0.7577], ["Ga", 0.6812, 0.537, 0.7945], ["Ti", 0.4899, 0.7785, 0.738], ["O", 0.9814, 0.0031, 0.6518], ["O", 0.3732, 0.0596, 0.9077], ["O", 0.5146, 0.5725, 0.8722], ["O", 0.013, 0.5029, 0.6498], ["Ti", 0.5227, 0.5429, 0.9202], ["O", 0.1283, 0.1628, 0.9152], ["Ti", 0.1864, 0.2907, 0.8421], ["Ti", 0.9852, 0.353, 0.8734], ["Ti", 0.9985, 0.1728, 0.9361], ["O", 0.2646, 0.7709, 0.7016], ["O", 0.6722, 0.3456, 0.9628], ["Ti", 0.1955, 0.7804, 0.7416], ["O", 0.5206, 0.0168, 0.9643], ["O", 0.9611, 0.1669, 0.6989], ["O", 0.9357, 0.2956, 0.7586], ["Ga", 0.8353, 0.3741, 0.938], ["O", 0.8348, 0.182, 0.9642], ["O", 0.5214, 0.448, 0.7709], ["O", 0.6765, 0.2001, 0.9195], ["O", 0.0023, 0.5021, 0.9638], ["Ga", 0.4771, 0.3791, 0.8623], ["O", 0.6288, 0.4137, 0.837], ["O", 0.0914, 0.8665, 0.9047], ["O", 0.8604, 0.7115, 0.9617], ["O", 0.6344, 0.5, 0.7039], ["Ti", 0.4945, 0.2836, 0.6808], ["O", 0.1672, 0.3517, 0.6526], ["Ga", 0.2099, 0.0694, 0.8972], ["O", 0.3327, 0.6629, 0.6523], ["O", 0.299, 0.8002, 0.8658], ["Ga", 0.332, 0.5216, 0.6761], ["Ga", 0.4802, 0.4876, 0.7321], ["O", 0.659, 0.9003, 0.8535], ["Ti", 0.7919, 0.8623, 0.7857], ["O", 0.4916, 0.637, 0.7039], ["Ga", 0.4158, 0.5352, 0.7938], ["Ti", 0.8457, 0.9969, 0.6763], ["Ti", 0.2005, 0.526, 0.9381], ["Ga", 0.0508, 0.4483, 0.7344], ["O", 0.6655, 0.8626, 0.9648], ["O", 0.8003, 0.2558, 0.8501], ["O", 0.1355, 0.7297, 0.815], ["Ti", 0.324, 0.8605, 0.9041], ["O", 0.9217, 0.985, 0.7573], ["O", 0.6431, 0.33, 0.6531], ["O", 0.1799, 0.4271, 0.7061], ["O", 0.9598, 0.4635, 0.7011], ["O", 0.3688, 0.4032, 0.8252], ["O", 0.6308, 0.8298, 0.7638], ["Ga", 0.993, 0.3394, 0.6748], ["Ti", 0.6523, 0.0249, 0.9351], ["O", 0.3623, 0.1823, 0.9613], ["O", 0.4937, 0.9903, 0.6511], ["Ti", 0.9845, 0.1762, 0.7746], ["O", 0.9836, 0.1801, 0.8623], ["O", 0.1432, 0.8109, 0.6526], ["Ti", 0.1603, 0.2234, 0.7135], ["O", 0.6837, 0.8432, 0.6525], ["O", 0.8816, 0.5415, 0.9165], ["O", 0.1785, 0.676, 0.9188], ["O", 0.995, 0.3463, 0.9156], ["Ga", 0.8072, 0.4289, 0.838], ["O", 0.8506, 0.5382, 0.8028], ["Ti", 0.5435, 0.7128, 0.8453], ["O", 0.8054, 0.6571, 0.6528], ["O", 0.5175, 0.3697, 0.9057], ["O", 0.8192, 0.7101, 0.7674], ["Ga", 0.803, 0.08, 0.8421]]}, "structure_after_r2scan": {"lattice_angstrom": [[9.228, 5.328, 0.0], [-9.228, 5.328, 0.0], [0.0, 0.0, 44.542]], "sites_fractional": [["Si", 0.0007, 0.4989, 0.6131], ["Si", 0.1616, 0.8255, 0.6165], ["Si", 0.9972, 0.9965, 0.6146], ["Si", 0.1654, 0.3325, 0.615], ["Si", 0.3312, 0.6626, 0.6156], ["Si", 0.335, 0.1659, 0.616], ["Si", 0.498, 0.499, 0.6148], ["Si", 0.6676, 0.8318, 0.6153], ["Si", 0.4976, 0.9947, 0.6147], ["Si", 0.6637, 0.3304, 0.6158], ["Si", 0.8289, 0.6622, 0.615], ["Si", 0.8316, 0.1633, 0.6147], ["C", 0.1674, 0.6651, 0.6004], ["C", 0.33, 0.9963, 0.6023], ["C", 0.1663, 0.1647, 0.6024], ["C", 0.3318, 0.4971, 0.6009], ["C", 0.4993, 0.8293, 0.6015], ["C", 0.4992, 0.3329, 0.6012], ["C", 0.6644, 0.6646, 0.6009], ["C", 0.8319, 0.9981, 0.6006], ["C", 0.6648, 0.1641, 0.6017], ["C", 0.8313, 0.497, 0.6013], ["C", 0.9972, 0.8299, 0.6017], ["C", 0.9982, 0.3299, 0.6006], ["Si", 0.1673, 0.6669, 0.5586], ["Si", 0.3323, 0.9991, 0.5593], ["Si", 0.1668, 0.1664, 0.5592], ["Si", 0.333, 0.4995, 0.5587], ["Si", 0.4998, 0.8322, 0.5589], ["Si", 0.4999, 0.3333, 0.5589], ["Si", 0.6661, 0.6664, 0.5586], ["Si", 0.8328, 0.9995, 0.5585], ["Si", 0.6664, 0.1664, 0.559], ["Si", 0.8325, 0.4994, 0.5588], ["Si", 0.9994, 0.8325, 0.559], ["Si", 0.9997, 0.3325, 0.5585], ["C", 0.1667, 0.5, 0.5447], ["C", 0.3333, 0.8333, 0.5447], ["C", 0.1667, 1.0, 0.5447], ["C", 0.3333, 0.3333, 0.5447], ["C", 0.5, 0.6667, 0.5447], ["C", 0.5, 0.1667, 0.5447], ["C", 0.6667, 0.5, 0.5447], ["C", 0.8333, 0.8333, 0.5447], ["C", 0.6667, 1.0, 0.5447], ["C", 0.8333, 0.3333, 0.5447], ["C", 0.0, 0.6667, 0.5447], ["C", 0.0, 0.1667, 0.5447], ["Si", 0.1667, 0.5, 0.5022], ["Si", 0.3333, 0.8333, 0.5022], ["Si", 0.1667, 1.0, 0.5022], ["Si", 0.3333, 0.3333, 0.5022], ["Si", 0.5, 0.6667, 0.5022], ["Si", 0.5, 0.1667, 0.5022], ["Si", 0.6667, 0.5, 0.5022], ["Si", 0.8333, 0.8333, 0.5022], ["Si", 0.6667, 1.0, 0.5022], ["Si", 0.8333, 0.3333, 0.5022], ["Si", 0.0, 0.6667, 0.5022], ["Si", 0.0, 0.1667, 0.5022], ["C", 0.1667, 0.6667, 0.488], ["C", 0.3333, 0.0, 0.488], ["C", 0.1667, 0.1667, 0.488], ["C", 0.3333, 0.5, 0.488], ["C", 0.5, 0.8333, 0.488], ["C", 0.5, 0.3333, 0.488], ["C", 0.6667, 0.6667, 0.488], ["C", 0.8333, 0.0, 0.488], ["C", 0.6667, 0.1667, 0.488], ["C", 0.8333, 0.5, 0.488], ["C", 0.0, 0.8333, 0.488], ["C", 0.0, 0.3333, 0.488], ["Si", 0.1667, 0.6667, 0.4456], ["Si", 0.3333, 0.0, 0.4456], ["Si", 0.1667, 0.1667, 0.4456], ["Si", 0.3333, 0.5, 0.4456], ["Si", 0.5, 0.8333, 0.4456], ["Si", 0.5, 0.3333, 0.4456], ["Si", 0.6667, 0.6667, 0.4456], ["Si", 0.8333, 0.0, 0.4456], ["Si", 0.6667, 0.1667, 0.4456], ["Si", 0.8333, 0.5, 0.4456], ["Si", 0.0, 0.8333, 0.4456], ["Si", 0.0, 0.3333, 0.4456], ["C", 1.0, 0.5, 0.4317], ["C", 0.1667, 0.8333, 0.4317], ["C", 0.0, 0.0, 0.4317], ["C", 0.1667, 0.3333, 0.4317], ["C", 0.3333, 0.6667, 0.4317], ["C", 0.3333, 0.1667, 0.4317], ["C", 0.5, 0.5, 0.4317], ["C", 0.6667, 0.8333, 0.4317], ["C", 0.5, 1.0, 0.4317], ["C", 0.6667, 0.3333, 0.4317], ["C", 0.8333, 0.6667, 0.4317], ["C", 0.8333, 0.1667, 0.4317], ["Si", 1.0, 0.5, 0.3891], ["Si", 0.1667, 0.8333, 0.3891], ["Si", 0.0, 0.0, 0.3891], ["Si", 0.1667, 0.3333, 0.3891], ["Si", 0.3333, 0.6667, 0.3891], ["Si", 0.3333, 0.1667, 0.3891], ["Si", 0.5, 0.5, 0.3891], ["Si", 0.6667, 0.8333, 0.3891], ["Si", 0.5, 1.0, 0.3891], ["Si", 0.6667, 0.3333, 0.3891], ["Si", 0.8333, 0.6667, 0.3891], ["Si", 0.8333, 0.1667, 0.3891], ["C", 0.1667, 0.6667, 0.375], ["C", 0.3333, 0.0, 0.375], ["C", 0.1667, 0.1667, 0.375], ["C", 0.3333, 0.5, 0.375], ["C", 0.5, 0.8333, 0.375], ["C", 0.5, 0.3333, 0.375], ["C", 0.6667, 0.6667, 0.375], ["C", 0.8333, 0.0, 0.375], ["C", 0.6667, 0.1667, 0.375], ["C", 0.8333, 0.5, 0.375], ["C", 0.0, 0.8333, 0.375], ["C", 0.0, 0.3333, 0.375], ["H", 0.1667, 0.6667, 0.351], ["H", 0.3333, 0.0, 0.351], ["H", 0.1667, 0.1667, 0.351], ["H", 0.3333, 0.5, 0.351], ["H", 0.5, 0.8333, 0.351], ["H", 0.5, 0.3333, 0.351], ["H", 0.6667, 0.6667, 0.351], ["H", 0.8333, 0.0, 0.351], ["H", 0.6667, 0.1667, 0.351], ["H", 0.8333, 0.5, 0.351], ["H", 0.0, 0.8333, 0.351], ["H", 0.0, 0.3333, 0.351], ["Si", 0.0023, 0.5016, 0.0006], ["Si", 0.1663, 0.8328, 0.9995], ["Si", 0.9992, 0.0019, 0.0007], ["Si", 0.1662, 0.335, 0.0004], ["Si", 0.3324, 0.6662, 0.0019], ["Si", 0.3393, 0.1684, 0.9978], ["Si", 0.5021, 0.5018, 0.999], ["Si", 0.6659, 0.8388, 0.0012], ["Si", 0.5021, 0.0029, 0.0004], ["Si", 0.6683, 0.3366, 0.0001], ["Si", 0.8389, 0.6754, 0.9988], ["Si", 0.8342, 0.1703, 0.0012], ["C", 0.1667, 0.6675, 0.0148], ["C", 0.3339, 0.0004, 0.0133], ["C", 0.1698, 0.1685, 0.0125], ["C", 0.3348, 0.4995, 0.0141], ["C", 0.4989, 0.8348, 0.0145], ["C", 0.5019, 0.3359, 0.0136], ["C", 0.6689, 0.6705, 0.0128], ["C", 0.834, 0.0034, 0.0151], ["C", 0.6679, 0.17, 0.0146], ["C", 0.8356, 0.5051, 0.0129], ["C", 0.0023, 0.8375, 0.0143], ["C", 0.0009, 0.3352, 0.0149], ["Si", 0.1664, 0.6667, 0.0567], ["Si", 0.3332, 0.9999, 0.056], ["Si", 0.1676, 0.1668, 0.0559], ["Si", 0.3335, 0.4992, 0.0565], ["Si", 0.4996, 0.8336, 0.0568], ["Si", 0.5001, 0.3335, 0.0561], ["Si", 0.6673, 0.6671, 0.056], ["Si", 0.8334, 0.0006, 0.0569], ["Si", 0.6667, 0.1672, 0.0567], ["Si", 0.8337, 0.5012, 0.056], ["Si", 0.0003, 0.834, 0.0564], ["Si", 0.0, 0.3336, 0.0569], ["C", 0.1667, 0.5, 0.0705], ["C", 0.3333, 0.8333, 0.0705], ["C", 0.1667, 1.0, 0.0705], ["C", 0.3333, 0.3333, 0.0705], ["C", 0.5, 0.6667, 0.0705], ["C", 0.5, 0.1667, 0.0705], ["C", 0.6667, 0.5, 0.0705], ["C", 0.8333, 0.8333, 0.0705], ["C", 0.6667, 1.0, 0.0705], ["C", 0.8333, 0.3333, 0.0705], ["C", 0.0, 0.6667, 0.0705], ["C", 0.0, 0.1667, 0.0705], ["Si", 0.1667, 0.5, 0.1131], ["Si", 0.3333, 0.8333, 0.1131], ["Si", 0.1667, 1.0, 0.1131], ["Si", 0.3333, 0.3333, 0.1131], ["Si", 0.5, 0.6667, 0.1131], ["Si", 0.5, 0.1667, 0.1131], ["Si", 0.6667, 0.5, 0.1131], ["Si", 0.8333, 0.8333, 0.1131], ["Si", 0.6667, 1.0, 0.1131], ["Si", 0.8333, 0.3333, 0.1131], ["Si", 0.0, 0.6667, 0.1131], ["Si", 0.0, 0.1667, 0.1131], ["C", 0.1667, 0.6667, 0.1272], ["C", 0.3333, 0.0, 0.1272], ["C", 0.1667, 0.1667, 0.1272], ["C", 0.3333, 0.5, 0.1272], ["C", 0.5, 0.8333, 0.1272], ["C", 0.5, 0.3333, 0.1272], ["C", 0.6667, 0.6667, 0.1272], ["C", 0.8333, 0.0, 0.1272], ["C", 0.6667, 0.1667, 0.1272], ["C", 0.8333, 0.5, 0.1272], ["C", 0.0, 0.8333, 0.1272], ["C", 0.0, 0.3333, 0.1272], ["Si", 0.1667, 0.6667, 0.1696], ["Si", 0.3333, 0.0, 0.1696], ["Si", 0.1667, 0.1667, 0.1696], ["Si", 0.3333, 0.5, 0.1696], ["Si", 0.5, 0.8333, 0.1696], ["Si", 0.5, 0.3333, 0.1696], ["Si", 0.6667, 0.6667, 0.1696], ["Si", 0.8333, 0.0, 0.1696], ["Si", 0.6667, 0.1667, 0.1696], ["Si", 0.8333, 0.5, 0.1696], ["Si", 0.0, 0.8333, 0.1696], ["Si", 0.0, 0.3333, 0.1696], ["C", 1.0, 0.5, 0.1836], ["C", 0.1667, 0.8333, 0.1836], ["C", 0.0, 0.0, 0.1836], ["C", 0.1667, 0.3333, 0.1836], ["C", 0.3333, 0.6667, 0.1836], ["C", 0.3333, 0.1667, 0.1836], ["C", 0.5, 0.5, 0.1836], ["C", 0.6667, 0.8333, 0.1836], ["C", 0.5, 1.0, 0.1836], ["C", 0.6667, 0.3333, 0.1836], ["C", 0.8333, 0.6667, 0.1836], ["C", 0.8333, 0.1667, 0.1836], ["Si", 1.0, 0.5, 0.2261], ["Si", 0.1667, 0.8333, 0.2261], ["Si", 0.0, 0.0, 0.2261], ["Si", 0.1667, 0.3333, 0.2261], ["Si", 0.3333, 0.6667, 0.2261], ["Si", 0.3333, 0.1667, 0.2261], ["Si", 0.5, 0.5, 0.2261], ["Si", 0.6667, 0.8333, 0.2261], ["Si", 0.5, 1.0, 0.2261], ["Si", 0.6667, 0.3333, 0.2261], ["Si", 0.8333, 0.6667, 0.2261], ["Si", 0.8333, 0.1667, 0.2261], ["C", 0.1667, 0.6667, 0.2403], ["C", 0.3333, 0.0, 0.2403], ["C", 0.1667, 0.1667, 0.2403], ["C", 0.3333, 0.5, 0.2403], ["C", 0.5, 0.8333, 0.2403], ["C", 0.5, 0.3333, 0.2403], ["C", 0.6667, 0.6667, 0.2403], ["C", 0.8333, 0.0, 0.2403], ["C", 0.6667, 0.1667, 0.2403], ["C", 0.8333, 0.5, 0.2403], ["C", 0.0, 0.8333, 0.2403], ["C", 0.0, 0.3333, 0.2403], ["H", 0.1667, 0.6667, 0.2643], ["H", 0.3333, 0.0, 0.2643], ["H", 0.1667, 0.1667, 0.2643], ["H", 0.3333, 0.5, 0.2643], ["H", 0.5, 0.8333, 0.2643], ["H", 0.5, 0.3333, 0.2643], ["H", 0.6667, 0.6667, 0.2643], ["H", 0.8333, 0.0, 0.2643], ["H", 0.6667, 0.1667, 0.2643], ["H", 0.8333, 0.5, 0.2643], ["H", 0.0, 0.8333, 0.2643], ["H", 0.0, 0.3333, 0.2643], ["O", 0.399, 0.8358, 0.7529], ["Ti", 0.0189, 0.7034, 0.9319], ["O", 0.8421, 0.1601, 0.6519], ["Ti", 0.9813, 0.8462, 0.7283], ["O", 0.111, 0.0068, 0.71], ["Ga", 0.0847, 0.6494, 0.6788], ["O", 0.1495, 0.3351, 0.9632], ["O", 0.1679, 0.2173, 0.7514], ["O", 0.5147, 0.8768, 0.9118], ["O", 0.3885, 0.6373, 0.8238], ["O", 0.8371, 0.0192, 0.8033], ["O", 0.485, 0.1161, 0.7015], ["Ti", 0.2125, 0.6243, 0.8412], ["O", 0.2937, 0.183, 0.8658], ["O", 0.3523, 0.1799, 0.6528], ["O", 0.1049, 0.2376, 0.8077], ["Ti", 0.0048, 0.721, 0.7944], ["Ti", 0.4552, 0.9374, 0.6896], ["O", 0.3968, 0.5593, 0.7559], ["O", 0.5932, 0.9105, 0.706], ["O", 0.3214, 0.6484, 0.9655], ["O", 0.1893, 0.4258, 0.858], ["O", 0.9802, 0.0019, 0.9636], ["O", 0.0278, 0.7179, 0.7125], ["O", 0.0008, 0.4934, 0.8557], ["O", 0.3717, 0.3053, 0.7063], ["O", 0.8284, 0.0118, 0.9201], ["O", 0.6376, 0.6416, 0.8096], ["Ga", 0.5081, 0.2004, 0.936], ["O", 0.3375, 0.5166, 0.9161], ["O", 0.4961, 0.5089, 0.6525], ["O", 0.8162, 0.8166, 0.7015], ["O", 0.9452, 0.8238, 0.8139], ["O", 0.6812, 0.6939, 0.9165], ["Ga", 0.8062, 0.8361, 0.9419], ["O", 0.1183, 0.8479, 0.7625], ["O", 0.1507, 0.8151, 0.9635], ["O", 0.5063, 0.5036, 0.9623], ["Ti", 0.6775, 0.6404, 0.6797], ["O", 0.1266, 0.5895, 0.7568], ["Ga", 0.702, 0.5217, 0.787], ["Ti", 0.5072, 0.7637, 0.7376], ["O", 0.9833, 0.9944, 0.6517], ["O", 0.3687, 0.0334, 0.9092], ["O", 0.5204, 0.5375, 0.8718], ["O", 0.0081, 0.4942, 0.6495], ["Ti", 0.5201, 0.5269, 0.9213], ["O", 0.1382, 0.1578, 0.9161], ["Ti", 0.2058, 0.2704, 0.8416], ["Ti", 0.9996, 0.3276, 0.8728], ["Ti", 0.0063, 0.1649, 0.9371], ["O", 0.2784, 0.7647, 0.7008], ["O", 0.673, 0.3361, 0.963], ["Ti", 0.2087, 0.7627, 0.7413], ["O", 0.5207, 0.0136, 0.9637], ["O", 0.9701, 0.1562, 0.6982], ["O", 0.951, 0.2769, 0.7586], ["Ga", 0.8362, 0.3644, 0.938], ["O", 0.8374, 0.1767, 0.9639], ["O", 0.5326, 0.4245, 0.7679], ["O", 0.6797, 0.188, 0.9195], ["O", 0.0048, 0.496, 0.9633], ["Ga", 0.4929, 0.3449, 0.8673], ["O", 0.6314, 0.3631, 0.8422], ["O", 0.0693, 0.854, 0.9057], ["O", 0.8575, 0.7029, 0.9616], ["O", 0.6385, 0.4845, 0.7023], ["Ti", 0.5006, 0.2673, 0.6803], ["O", 0.1662, 0.3463, 0.6524], ["Ga", 0.2075, 0.0498, 0.8994], ["O", 0.3286, 0.6533, 0.6523], ["O", 0.3069, 0.7768, 0.8655], ["Ga", 0.3348, 0.5133, 0.6753], ["Ga", 0.482, 0.4682, 0.7305], ["O", 0.6784, 0.8663, 0.853], ["Ti", 0.8075, 0.8422, 0.7864], ["O", 0.4975, 0.6238, 0.7034], ["Ga", 0.4314, 0.512, 0.793], ["Ti", 0.8487, 0.9818, 0.6771], ["Ti", 0.2026, 0.5191, 0.9384], ["Ga", 0.0686, 0.4276, 0.7342], ["O", 0.6692, 0.8589, 0.9645], ["O", 0.8169, 0.2273, 0.8496], ["O", 0.1471, 0.6991, 0.8141], ["Ti", 0.3386, 0.8439, 0.9039], ["O", 0.9372, 0.9622, 0.7582], ["O", 0.6481, 0.3231, 0.6525], ["O", 0.2031, 0.4122, 0.7079], ["O", 0.9822, 0.4502, 0.7011], ["O", 0.377, 0.3758, 0.8226], ["O", 0.6498, 0.8092, 0.7627], ["Ga", 0.9907, 0.3237, 0.6731], ["Ti", 0.6601, 0.0166, 0.9358], ["O", 0.358, 0.1705, 0.9618], ["O", 0.4976, 0.9819, 0.6511], ["Ti", 0.9971, 0.1554, 0.7749], ["O", 0.0002, 0.1544, 0.8623], ["O", 0.1459, 0.804, 0.6524], ["Ti", 0.1677, 0.2042, 0.7128], ["O", 0.6879, 0.8368, 0.6524], ["O", 0.883, 0.5314, 0.9165], ["O", 0.1823, 0.6707, 0.9185], ["O", 0.0016, 0.3346, 0.915], ["Ga", 0.8124, 0.3989, 0.8388], ["O", 0.8527, 0.5112, 0.8035], ["Ti", 0.5596, 0.6795, 0.8448], ["O", 0.8058, 0.6481, 0.6517], ["O", 0.517, 0.3485, 0.9097], ["O", 0.8373, 0.688, 0.7649], ["Ga", 0.8183, 0.0515, 0.8433]]}, "definitions": "The barrier for holes is the channel's valence edge less the insulator's, and that for electrons is the insulator's conduction edge less the channel's. By our own rule, the glass's valence edge passes over one filled level for every 20 anions, which in oxides usually puts it 0.2 to 0.7 eV under the highest, and with nitrogen can put it further. Its conduction edge passes over up to as many empty levels that are spread over fewer than ten atoms.", "run_times": ["r²SCAN and HSE06 on the channel's crystal (8 atoms): 8 s on 16 vCPUs (Intel Xeon).", "melt, quench and vibrations of the glass with PET-MAD, 6 runs (112 atoms): 2,426 to 2,593 s each on 4 vCPUs (AMD EPYC).", "r²SCAN relaxation of the glass in the DFT code, 6 runs (112 atoms): 169 to 519 s each on 16 vCPUs (AMD EPYC).", "levels of the glass in the DFT code, once with HSE06 and twice with dielectric-dependent PBE0, 6 runs (112 atoms): 354 to 638 s each on 16 vCPUs (AMD EPYC).", "melt and quench of the insulator on the channel with PET-MAD, 10 runs (278 atoms): 991 to 1,732 s each on 16 vCPUs (AMD EPYC, Intel Xeon).", "r²SCAN relaxation of the stack in the DFT code, 10 runs (374 atoms): 245 to 573 s each on 16 vCPUs (Intel Xeon)."]}